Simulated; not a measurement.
{"film": "amorphous SiOCN with 11% H", "gas": "H₂S", "bond": "Si–N", "reaction": "Si–N + H₂S → Si–SH + H–N", "method": "Plane-wave PAW DFT in VASP 6.6.1, at Γ, in fixed periodic cells with one molecule and no spin. The learned potential PET-MAD, with D3(BJ), proposed paths from each bond's roomiest sides, chose the bonds that DFT repeats, and chose the optimiser's steps. r²SCAN+rVV10 converged every minimum and saddle on its own forces at 400 eV, and relaxed down both sides of each saddle. Vibrations, and the energies that an outcome or a doubt quotes, are also at those settings. The other energies are single points at those structures, at 600 eV and with harder PAW datasets for most non-metals, in r²SCAN+rVV10, r²SCAN, rev-vdW-DF2 and PBE0-D3(BJ), of which the last three may prefer other structures. The top and the products were also tried as a triplet and with opposed spins, in r²SCAN+rVV10.", "cells": "The film is modelled by 5 periodic cells, with no surface, which were chosen from 12 for a low energy and a wide gap. Each was built from chosen groups, with no dangling bond, by Wooten, Winer and Weaire's bond switching on our own rough springs, at a chosen 2.25 g/cm³, so its chemistry is assumed, and a deposited film has more defects. The learned potential PET-MAD-S 1.6 then relaxed each, with or without a brief anneal, and kept whichever of 40 or more local disturbances lowered it, and r²SCAN+rVV10 relaxed it to zero stress. This record uses 3 of them, with their atoms relaxed again in VASP.", "atoms_in_a_cell": {"Si": 40, "O": 40, "N": 18, "C": 10, "H": 14}, "check_against_measurements": "These reactions missed our check against the literature, which is thin, and covers only H₂O and H₂ at Si–O, Ge–O, Si–Si and Si–N. With zero-point energies, r²SCAN+rVV10's lowest energies of reaction were 0.5 to 1.6 eV under four measured enthalpies, in silica, a sodium silicate and amorphous silicon, with one sign right. That mean error of 1.1 eV, or 530% of their size, misses both our first mark of 35% and the looser 0.3 eV that replaced it. Looking afterwards, we found each measured value between our lowest and typical ones, so these quickly made cells' most strained bonds are probably weaker than those that such measurements see. Only two of three measured orders were right, as H₂ came out harder to free from silicon than from its nitride. Two barriers met their mark of 25% on average, which says little: H₂'s release from silicon was 36% too high, and SiO₂'s typical barrier for H₂O matched a value that a model only extrapolates from the growth of cracks.", "known_errors": "In 14 such reactions of small molecules, all four functionals put the top too low against CCSD(T), by 0.16 to 0.23 eV on average (12 to 18%). So their agreement doesn't bound the error, and a rate may be 10³ to 10⁴ times too high at 25 °C, though tunnelling would raise the true one. Their energies of reaction were 0.03 to 0.05 eV off (4 to 8%). At 26 bonds in films, none of them a sulphide or selenide, our second DFT code agreed in r²SCAN+rVV10 to about 0.01 eV (1 to 2%). So did a 2×2×2 mesh, but for In₂O₃ and silicon's Si–Si, where it was 0.05 to 0.08 eV higher (3 to 13%). The search can miss the molecule's lowest pose near a bond, which leaves a barrier too low. The rest is by the learned potential. In a cell twice as wide, tops moved by 0.05 eV on average (3%) and products by 0.08 eV (13%), mostly down. The choice of random bonds leaves a typical value unsure by about 0.2 eV (11% of a top, and 27% of an energy of reaction), and a lowest value depends on these cells' few most strained bonds. In eight cases of silicon's compounds with no metal, a search with twice the effort moved no lowest or median top or energy of reaction by over 0.07 eV (7% of their mean size).", "definitions": "The molecule H–Y splits across one of the film's bonds M–X, to give M–Y and X–H. Here M is Si, X is N, and Y is the molecule's S. Energies over the free gas include the strain of making room in a cell of fixed volume, which a surface would spare, and which can outweigh the bonds' own energies in a dense film or for a large molecule. The molecule reacts alone, inside the film. A second molecule, a surface, a charge or a radical can lower the barrier greatly. Other reactions, as where H goes to an atom that isn't bonded to M, weren't searched, and may be easier or end lower. These products too may lie lower once they have moved further apart. The top is the path's highest saddle, and the barrier counts from the lowest minimum found before it, which is usually the intact molecule near the bond or bound to M. Its way through the film to that minimum isn't included, and may be the slower step. The potential also proposed other forms of the molecule and of the products near the path's two ends, and the ways between those and the path weren't followed. The energy of reaction is that of the products' lowest form found. Where the film relaxed lower once the gas was taken away, energies count from that. Rates are for one bond, by harmonic transition-state theory, with no tunnelling or back reaction. Only the molecule, M, X and X's own H vibrate, none more softly than 60 cm⁻¹. A prefactor goes with the barrier as given, and so holds the zero-point term. The rate at 1 bar is the rate once there times the chance that a molecule is there, in equilibrium with an ideal gas, and free energies have each gas at 1 bar. The film needn't last at these temperatures.", "search": "The cells have 150 such bonds. The potential searched 24 at random, and 24 more whose tops or products were their cell's lowest in a quicker look at the rest. At the random ones it found a saddle at 19 and products that didn't last at 5. Those counts aren't DFT's.", "summary_eV": {"the lowest top over the free gas": {"r²SCAN+rVV10": 0.14, "r²SCAN": 0.47, "rev-vdW-DF2": 0.13, "PBE0-D3(BJ)": 0.06, "note": "M and X stay bonded."}, "the barrier at the bond with the lowest top": {"r²SCAN+rVV10": 0.68, "r²SCAN": 0.69, "rev-vdW-DF2": 0.65, "PBE0-D3(BJ)": 0.65, "note": "M and X stay bonded."}, "the lowest energy of reaction": {"r²SCAN+rVV10": -0.75, "r²SCAN": -0.4, "rev-vdW-DF2": -0.58, "PBE0-D3(BJ)": -0.81}, "a typical top over the free gas": {"r²SCAN+rVV10": 2.13, "r²SCAN": 2.5, "rev-vdW-DF2": 2.09, "PBE0-D3(BJ)": 2.04, "note": "It's over 3 bonds. M and X stay bonded at 1 of them."}, "a typical barrier": {"r²SCAN+rVV10": 2.61, "r²SCAN": 2.66, "rev-vdW-DF2": 2.54, "PBE0-D3(BJ)": 2.57, "note": "It's over 3 bonds. M and X stay bonded at 1 of them."}, "a typical energy of reaction": {"r²SCAN+rVV10": 1.5, "r²SCAN": 1.86, "rev-vdW-DF2": 1.48, "PBE0-D3(BJ)": 1.34, "note": "It's over 3 bonds. M and X stay bonded at 1 of them."}}, "methods_agree_on": {"the sign of the lowest energy of reaction": true, "the sign of a typical energy of reaction": true, "the order of the bonds' tops": true, "the order of their energies of reaction": true}, "bonds": [{"cell": 1, "atoms_M_and_X": [2, 101], "chosen_for": "being typical", "outcome": "The path has one saddle. The products' lowest form is 0.06 eV under the path's own end. M and X stay bonded in the products.", "over_the_free_gas_and_the_bare_film_eV": {"before the top": {"r²SCAN+rVV10": -0.43, "r²SCAN": -0.1, "rev-vdW-DF2": -0.39, "PBE0-D3(BJ)": -0.48}, "top": {"r²SCAN+rVV10": 2.19, "r²SCAN": 2.55, "rev-vdW-DF2": 2.14, "PBE0-D3(BJ)": 2.13}, "products": {"r²SCAN+rVV10": 1.43, "r²SCAN": 1.79, "rev-vdW-DF2": 1.4, "PBE0-D3(BJ)": 1.34}}, "barrier_eV": {"r²SCAN+rVV10": 2.62, "r²SCAN": 2.65, "rev-vdW-DF2": 2.53, "PBE0-D3(BJ)": 2.61}, "r²SCAN+rVV10": {"zero-point_energies_to_add_eV": {"before the top": 0.06, "top": 0.03, "products": 0.19}, "top's_imaginary_wavenumber_with_the_rest_of_the_film_held_per_cm": 1129, "bare_film": {"M's_neighbours_Å": "O 1.63, O 1.63, O 1.65, N 1.74", "X's_neighbours_Å": "H 1.03, Si 1.74, Si 1.76", "angles_at_X_from_M_degrees": [107, 139], "distances_Å": {"M–X": 1.74}, "Bader_charges": {"M": 3.22, "X": -1.96}, "gap_at_Γ_eV": {"r²SCAN+rVV10": 4.89, "PBE0-D3(BJ)": 6.67}}, "before the top": {"distances_Å": {"M–X": 1.74, "M–Y": 4.2, "Y–H": 1.34, "X–H": 4.48}, "Bader_charges": {"M": 3.22, "X": -1.96, "Y": 0.04, "H": 0.0}, "Y's_neighbours_Å": "H 1.34, H 1.34", "gap_at_Γ_eV": {"r²SCAN+rVV10": 4.56, "PBE0-D3(BJ)": 6.25}}, "top": {"distances_Å": {"M–X": 1.91, "M–Y": 2.39, "Y–H": 1.62, "X–H": 1.38}, "Bader_charges": {"M": 3.16, "X": -1.77, "Y": -0.39, "H": 0.35}, "gap_at_Γ_eV": {"r²SCAN+rVV10": 4.38, "PBE0-D3(BJ)": 6.08}}, "products": {"distances_Å": {"M–X": 2.07, "M–Y": 2.23, "Y–H": 2.72, "X–H": 1.03}, "Bader_charges": {"M": 3.1, "X": -1.65, "Y": -0.6, "H": 0.48}, "Y's_neighbours_Å": "H 1.33, Si 2.23", "gap_at_Γ_eV": {"r²SCAN+rVV10": 3.96, "PBE0-D3(BJ)": 5.61}}, "atoms_about_M_at_the_top_Å": "Si(M) 0.00 0.00 0.00; O 0.51 -1.26 0.94; O 0.34 1.22 1.07; O -1.55 0.52 -0.36; N(X) 1.14 0.41 -1.47; H(H) 0.24 -0.48 -2.04; H 1.90 -0.27 -1.36; S(Y) -0.81 -1.62 -1.56; Si -2.11 1.96 -0.81; H 0.14 -2.56 -1.66; Si 1.89 1.86 -2.26; N 1.30 3.38 -1.66; O -1.27 0.42 -4.07; H 2.17 -2.01 -3.14; N 1.45 1.95 -3.96; O -1.22 -2.08 -4.23", "rates": {"25 °C": {"log10_prefactor_per_s": 12.2, "log10_rate_once_there_per_s": -32.1, "log10_rate_at_1_bar_per_s": -33.1, "its_range_over_the_methods": [-39.1, -32.3], "free_energy_of_reaction_eV": 2.1}, "400 °C": {"log10_prefactor_per_s": 11.6, "log10_rate_once_there_per_s": -8.0, "log10_rate_at_1_bar_per_s": -12.2, "its_range_over_the_methods": [-14.9, -11.8], "free_energy_of_reaction_eV": 2.73}, "900 °C": {"log10_prefactor_per_s": 11.5, "log10_rate_once_there_per_s": 0.2, "log10_rate_at_1_bar_per_s": -4.9, "its_range_over_the_methods": [-6.5, -4.7], "free_energy_of_reaction_eV": 3.53}}}}, {"cell": 1, "atoms_M_and_X": [22, 86], "chosen_for": "being typical", "outcome": "The path has one saddle. The barrier counts from another minimum of the molecule's, which lies 0.65 eV under the path's start. The products' lowest form is 0.49 eV under the path's own end.", "over_the_free_gas_and_the_bare_film_eV": {"before the top": {"r²SCAN+rVV10": -0.4, "r²SCAN": -0.08, "rev-vdW-DF2": -0.35, "PBE0-D3(BJ)": -0.45}, "top": {"r²SCAN+rVV10": 2.06, "r²SCAN": 2.45, "rev-vdW-DF2": 2.02, "PBE0-D3(BJ)": 2.0}, "products": {"r²SCAN+rVV10": 1.27, "r²SCAN": 1.63, "rev-vdW-DF2": 1.27, "PBE0-D3(BJ)": 1.07}}, "barrier_eV": {"r²SCAN+rVV10": 2.46, "r²SCAN": 2.52, "rev-vdW-DF2": 2.37, "PBE0-D3(BJ)": 2.45}, "r²SCAN+rVV10": {"zero-point_energies_to_add_eV": {"before the top": 0.07, "top": 0.02, "products": 0.18}, "top's_imaginary_wavenumber_with_the_rest_of_the_film_held_per_cm": 132, "bare_film": {"M's_neighbours_Å": "O 1.63, O 1.64, N 1.72, N 1.81", "X's_neighbours_Å": "Si 1.75, Si 1.80, Si 1.81", "angles_at_X_from_M_degrees": [106, 127], "distances_Å": {"M–X": 1.81}, "Bader_charges": {"M": 3.16, "X": -2.3}, "gap_at_Γ_eV": {"r²SCAN+rVV10": 4.89, "PBE0-D3(BJ)": 6.67}}, "before the top": {"distances_Å": {"M–X": 1.8, "M–Y": 4.57, "Y–H": 1.34, "X–H": 4.92}, "Bader_charges": {"M": 3.16, "X": -2.3, "Y": 0.06, "H": -0.02}, "Y's_neighbours_Å": "H 1.34, H 1.34", "gap_at_Γ_eV": {"r²SCAN+rVV10": 4.72, "PBE0-D3(BJ)": 6.41}}, "top": {"distances_Å": {"M–X": 2.12, "M–Y": 2.7, "Y–H": 1.66, "X–H": 1.19}, "Bader_charges": {"M": 2.96, "X": -2.11, "Y": -0.4, "H": 0.41}, "gap_at_Γ_eV": {"r²SCAN+rVV10": 3.76, "PBE0-D3(BJ)": 5.37}}, "products": {"distances_Å": {"M–X": 2.85, "M–Y": 2.21, "Y–H": 1.94, "X–H": 1.03}, "Bader_charges": {"M": 3.06, "X": -2.04, "Y": -0.61, "H": 0.46}, "Y's_neighbours_Å": "H 1.34, Si 2.21", "gap_at_Γ_eV": {"r²SCAN+rVV10": 4.72, "PBE0-D3(BJ)": 6.44}}, "atoms_about_M_at_the_top_Å": "Si(M) 0.00 0.00 0.00; O 1.00 -0.82 -1.01; O -1.53 -0.35 -0.51; N 0.41 -0.87 1.47; N(X) 0.00 1.79 -1.14; H -0.28 -0.64 2.20; H(H) 0.22 2.33 -0.10; S(Y) 0.38 2.17 1.55; Si -2.00 -0.07 -2.06; Si 1.59 1.77 -1.88; O 2.69 1.48 -0.73; H 1.71 2.27 1.38; O -0.76 -0.28 -3.07; O -2.31 1.51 1.67; Si -1.46 2.73 -1.63; O -2.43 1.52 -2.18; N 1.78 3.34 -2.57; O -0.90 3.92 -2.61", "rates": {"25 °C": {"log10_prefactor_per_s": 12.5, "log10_rate_once_there_per_s": -29.1, "log10_rate_at_1_bar_per_s": -30.7, "its_range_over_the_methods": [-37.2, -29.7], "free_energy_of_reaction_eV": 1.95}, "400 °C": {"log10_prefactor_per_s": 11.9, "log10_rate_once_there_per_s": -6.5, "log10_rate_at_1_bar_per_s": -11.2, "its_range_over_the_methods": [-14.0, -10.7], "free_energy_of_reaction_eV": 2.61}, "900 °C": {"log10_prefactor_per_s": 11.7, "log10_rate_once_there_per_s": 1.1, "log10_rate_at_1_bar_per_s": -4.3, "its_range_over_the_methods": [-5.9, -4.0], "free_energy_of_reaction_eV": 3.45}}}}, {"cell": 1, "atoms_M_and_X": [33, 102], "chosen_for": "a low top", "outcome": "The path has one saddle. The barrier counts from another minimum of the molecule's, which lies 0.06 eV under the path's start. With the rest of the film held, the reacting atoms have no unstable vibration at the top, so their softest stands in for it, and any rate is rougher. M and X stay bonded in the products.", "over_the_free_gas_and_the_bare_film_eV": {"before the top": {"r²SCAN+rVV10": -0.43, "r²SCAN": -0.1, "rev-vdW-DF2": -0.38, "PBE0-D3(BJ)": -0.47}, "top": {"r²SCAN+rVV10": 0.33, "r²SCAN": 0.67, "rev-vdW-DF2": 0.34, "PBE0-D3(BJ)": 0.29}, "products": {"r²SCAN+rVV10": 0.19, "r²SCAN": 0.53, "rev-vdW-DF2": 0.19, "PBE0-D3(BJ)": 0.11}}, "barrier_eV": {"r²SCAN+rVV10": 0.76, "r²SCAN": 0.77, "rev-vdW-DF2": 0.72, "PBE0-D3(BJ)": 0.75}, "r²SCAN+rVV10": {"zero-point_energies_to_add_eV": {"before the top": 0.08, "top": 0.07, "products": 0.17}, "bare_film": {"M's_neighbours_Å": "O 1.66, N 1.74, C 1.83, C 1.91", "X's_neighbours_Å": "H 1.02, Si 1.73, Si 1.74", "angles_at_X_from_M_degrees": [113, 121], "distances_Å": {"M–X": 1.74}, "Bader_charges": {"M": 2.99, "X": -1.98}, "gap_at_Γ_eV": {"r²SCAN+rVV10": 4.89, "PBE0-D3(BJ)": 6.67}}, "before the top": {"distances_Å": {"M–X": 1.73, "M–Y": 3.45, "Y–H": 1.34, "X–H": 4.75}, "Bader_charges": {"M": 2.98, "X": -1.97, "Y": 0.08, "H": -0.03}, "Y's_neighbours_Å": "H 1.34, H 1.34", "gap_at_Γ_eV": {"r²SCAN+rVV10": 4.81, "PBE0-D3(BJ)": 6.51}}, "top": {"distances_Å": {"M–X": 1.85, "M–Y": 2.93, "Y–H": 1.87, "X–H": 1.15}, "Bader_charges": {"M": 2.93, "X": -1.81, "Y": -0.52, "H": 0.46}, "gap_at_Γ_eV": {"r²SCAN+rVV10": 3.58, "PBE0-D3(BJ)": 5.16}}, "products": {"distances_Å": {"M–X": 1.92, "M–Y": 2.4, "Y–H": 2.39, "X–H": 1.03}, "Bader_charges": {"M": 2.87, "X": -1.72, "Y": -0.59, "H": 0.48}, "Y's_neighbours_Å": "H 1.35, Si 2.40", "gap_at_Γ_eV": {"r²SCAN+rVV10": 4.0, "PBE0-D3(BJ)": 5.62}}, "atoms_about_M_at_the_top_Å": "Si(M) 0.00 0.00 0.00; O -0.91 0.30 1.34; N(X) 1.62 0.04 0.90; C 0.00 1.69 -0.78; C -0.46 -1.26 -1.35; H(H) 1.39 -0.95 1.44; H -1.37 -1.74 -0.98; H 0.30 -2.05 -1.34; H 2.45 -0.08 0.32; Si -1.58 1.71 -1.68; O -2.67 0.89 -0.78; S(Y) 0.20 -2.37 1.71; Si 1.77 1.44 2.02; O 0.86 2.71 1.64; H 0.96 -3.26 1.06; O 1.31 0.98 3.48; O 3.31 1.87 1.87; H 2.90 -1.22 3.91", "rates": {"25 °C": {"log10_prefactor_per_s": 12.2, "log10_rate_once_there_per_s": -0.6, "log10_rate_at_1_bar_per_s": -2.0, "its_range_over_the_methods": [-7.7, -1.4], "free_energy_of_reaction_eV": 0.83}, "400 °C": {"log10_prefactor_per_s": 12.0, "log10_rate_once_there_per_s": 6.3, "log10_rate_at_1_bar_per_s": 1.7, "its_range_over_the_methods": [-0.8, 2.0], "free_energy_of_reaction_eV": 1.44}, "900 °C": {"log10_prefactor_per_s": 11.9, "log10_rate_once_there_per_s": 8.6, "log10_rate_at_1_bar_per_s": 3.1, "its_range_over_the_methods": [1.7, 3.3], "free_energy_of_reaction_eV": 2.21}}}}, {"cell": 2, "atoms_M_and_X": [2, 90], "chosen_for": "low products", "outcome": "The path has one saddle. The barrier counts from another minimum of the molecule's, which lies 0.05 eV under the path's start. The products' lowest form is 0.06 eV under the path's own end.", "over_the_free_gas_and_the_bare_film_eV": {"before the top": {"r²SCAN+rVV10": -0.56, "r²SCAN": -0.25, "rev-vdW-DF2": -0.56, "PBE0-D3(BJ)": -0.63}, "top": {"r²SCAN+rVV10": 1.04, "r²SCAN": 1.37, "rev-vdW-DF2": 1.09, "PBE0-D3(BJ)": 0.94}, "products": {"r²SCAN+rVV10": -0.75, "r²SCAN": -0.4, "rev-vdW-DF2": -0.58, "PBE0-D3(BJ)": -0.81}}, "barrier_eV": {"r²SCAN+rVV10": 1.59, "r²SCAN": 1.62, "rev-vdW-DF2": 1.64, "PBE0-D3(BJ)": 1.57}, "r²SCAN+rVV10": {"zero-point_energies_to_add_eV": {"before the top": 0.04, "top": 0.09, "products": 0.16}, "top's_imaginary_wavenumber_with_the_rest_of_the_film_held_per_cm": 55, "bare_film": {"M's_neighbours_Å": "O 1.62, O 1.65, N 1.69, N 1.75", "X's_neighbours_Å": "Si 1.75, Si 1.78, Si 1.80", "angles_at_X_from_M_degrees": [125, 126], "distances_Å": {"M–X": 1.75}, "Bader_charges": {"M": 3.18, "X": -2.29}, "gap_at_Γ_eV": {"r²SCAN+rVV10": 4.34, "PBE0-D3(BJ)": 6.04}}, "before the top": {"distances_Å": {"M–X": 1.75, "M–Y": 4.55, "Y–H": 1.35, "X–H": 4.29}, "Bader_charges": {"M": 3.18, "X": -2.29, "Y": -0.02, "H": 0.03}, "Y's_neighbours_Å": "H 1.35, H 1.35", "gap_at_Γ_eV": {"r²SCAN+rVV10": 4.34, "PBE0-D3(BJ)": 6.03}}, "top": {"distances_Å": {"M–X": 1.93, "M–Y": 2.7, "Y–H": 2.07, "X–H": 1.09}, "Bader_charges": {"M": 3.09, "X": -2.05, "Y": -0.57, "H": 0.45}, "gap_at_Γ_eV": {"r²SCAN+rVV10": 3.86, "PBE0-D3(BJ)": 5.36}}, "products": {"distances_Å": {"M–X": 3.16, "M–Y": 2.09, "Y–H": 3.06, "X–H": 1.01}, "Bader_charges": {"M": 3.08, "X": -1.99, "Y": -0.68, "H": 0.45}, "Y's_neighbours_Å": "H 1.34, Si 2.09", "gap_at_Γ_eV": {"r²SCAN+rVV10": 4.45, "PBE0-D3(BJ)": 6.12}}, "atoms_about_M_at_the_top_Å": "Si(M) 0.00 0.00 0.00; O -1.53 0.39 -0.35; O -0.38 -1.61 0.28; N 1.41 -0.17 0.94; N(X) 0.78 0.86 -1.55; H(H) 1.00 1.67 -0.86; H 1.94 0.70 1.02; S(Y) 0.40 2.49 0.95; Si -0.21 1.91 -2.76; Si 2.39 0.42 -2.33; H -0.41 3.42 0.42; O 1.97 -0.61 -3.53; O 0.51 3.38 -2.71; H 2.41 2.73 2.57; H 2.94 3.44 -0.11; N 2.81 1.91 -3.06", "rates": {"25 °C": {"log10_prefactor_per_s": 10.6, "log10_rate_once_there_per_s": -16.3, "log10_rate_at_1_bar_per_s": -16.4, "its_range_over_the_methods": [-20.1, -16.0], "free_energy_of_reaction_eV": -0.12}, "400 °C": {"log10_prefactor_per_s": 10.7, "log10_rate_once_there_per_s": -1.2, "log10_rate_at_1_bar_per_s": -3.9, "its_range_over_the_methods": [-6.4, -3.2], "free_energy_of_reaction_eV": 0.5}, "900 °C": {"log10_prefactor_per_s": 10.8, "log10_rate_once_there_per_s": 3.9, "log10_rate_at_1_bar_per_s": -0.1, "its_range_over_the_methods": [-1.5, 0.3], "free_energy_of_reaction_eV": 1.27}}}}, {"cell": 2, "atoms_M_and_X": [4, 82], "chosen_for": "being typical", "outcome": "The path has one saddle. With the rest of the film held, the reacting atoms have no unstable vibration at the top, so their softest stands in for it, and any rate is rougher.", "over_the_free_gas_and_the_bare_film_eV": {"before the top": {"r²SCAN+rVV10": -0.6, "r²SCAN": -0.3, "rev-vdW-DF2": -0.61, "PBE0-D3(BJ)": -0.66}, "top": {"r²SCAN+rVV10": 2.14, "r²SCAN": 2.52, "rev-vdW-DF2": 2.11, "PBE0-D3(BJ)": 2.0}, "products": {"r²SCAN+rVV10": 1.79, "r²SCAN": 2.15, "rev-vdW-DF2": 1.78, "PBE0-D3(BJ)": 1.62}}, "barrier_eV": {"r²SCAN+rVV10": 2.74, "r²SCAN": 2.81, "rev-vdW-DF2": 2.72, "PBE0-D3(BJ)": 2.66}, "r²SCAN+rVV10": {"zero-point_energies_to_add_eV": {"before the top": 0.05, "top": 0.11, "products": 0.2}, "bare_film": {"M's_neighbours_Å": "O 1.61, O 1.62, N 1.74, N 1.78", "X's_neighbours_Å": "Si 1.73, Si 1.74, Si 1.74", "angles_at_X_from_M_degrees": [107, 124], "distances_Å": {"M–X": 1.74}, "Bader_charges": {"M": 3.18, "X": -2.32}, "gap_at_Γ_eV": {"r²SCAN+rVV10": 4.34, "PBE0-D3(BJ)": 6.04}}, "before the top": {"distances_Å": {"M–X": 1.74, "M–Y": 4.65, "Y–H": 1.35, "X–H": 5.56}, "Bader_charges": {"M": 3.18, "X": -2.32, "Y": 0.02, "H": 0.03}, "Y's_neighbours_Å": "H 1.35, H 1.35", "gap_at_Γ_eV": {"r²SCAN+rVV10": 4.34, "PBE0-D3(BJ)": 6.04}}, "top": {"distances_Å": {"M–X": 1.95, "M–Y": 2.69, "Y–H": 1.83, "X–H": 1.08}, "Bader_charges": {"M": 3.05, "X": -2.13, "Y": -0.53, "H": 0.47}, "gap_at_Γ_eV": {"r²SCAN+rVV10": 3.66, "PBE0-D3(BJ)": 5.22}}, "products": {"distances_Å": {"M–X": 2.76, "M–Y": 2.18, "Y–H": 2.22, "X–H": 1.02}, "Bader_charges": {"M": 3.06, "X": -1.97, "Y": -0.62, "H": 0.43}, "Y's_neighbours_Å": "H 1.34, Si 2.18", "gap_at_Γ_eV": {"r²SCAN+rVV10": 3.96, "PBE0-D3(BJ)": 5.58}}, "atoms_about_M_at_the_top_Å": "Si(M) 0.00 0.00 0.00; O 0.30 1.33 -0.88; O -1.59 -0.34 -0.11; N 1.14 -0.97 -1.03; N(X) 0.32 -0.95 1.68; H(H) 0.35 -0.05 2.27; S(Y) 0.53 1.75 1.97; Si 2.67 -0.18 -0.84; Si 2.01 -1.47 1.59; O 2.85 -0.33 0.78; Si -0.41 2.75 -1.11; H 1.83 1.75 1.63; Si -0.86 -1.99 2.49; N 1.85 -2.90 0.73; H -2.03 -0.17 3.83; C -1.60 -1.16 3.95; N 2.79 -1.64 3.07; O -0.01 -3.12 3.32; Si 0.06 4.51 1.46; H -0.75 -1.11 4.65; O -1.21 4.06 2.36; O 1.46 4.44 2.37", "rates": {"25 °C": {"log10_prefactor_per_s": 10.4, "log10_rate_once_there_per_s": -35.9, "log10_rate_at_1_bar_per_s": -35.9, "its_range_over_the_methods": [-39.9, -34.6], "free_energy_of_reaction_eV": 2.48}, "400 °C": {"log10_prefactor_per_s": 10.6, "log10_rate_once_there_per_s": -9.9, "log10_rate_at_1_bar_per_s": -12.5, "its_range_over_the_methods": [-15.3, -11.5], "free_energy_of_reaction_eV": 3.14}, "900 °C": {"log10_prefactor_per_s": 10.6, "log10_rate_once_there_per_s": -1.2, "log10_rate_at_1_bar_per_s": -5.2, "its_range_over_the_methods": [-6.8, -4.6], "free_energy_of_reaction_eV": 3.99}}}}, {"cell": 2, "atoms_M_and_X": [13, 103], "chosen_for": "a low top", "outcome": "The path has one saddle. M and X stay bonded in the products.", "over_the_free_gas_and_the_bare_film_eV": {"before the top": {"r²SCAN+rVV10": -0.54, "r²SCAN": -0.22, "rev-vdW-DF2": -0.52, "PBE0-D3(BJ)": -0.59}, "top": {"r²SCAN+rVV10": 0.14, "r²SCAN": 0.47, "rev-vdW-DF2": 0.13, "PBE0-D3(BJ)": 0.06}, "products": {"r²SCAN+rVV10": -0.05, "r²SCAN": 0.28, "rev-vdW-DF2": -0.07, "PBE0-D3(BJ)": -0.15}}, "barrier_eV": {"r²SCAN+rVV10": 0.68, "r²SCAN": 0.69, "rev-vdW-DF2": 0.65, "PBE0-D3(BJ)": 0.65}, "r²SCAN+rVV10": {"zero-point_energies_to_add_eV": {"before the top": 0.05, "top": 0.13, "products": 0.19}, "top's_imaginary_wavenumber_with_the_rest_of_the_film_held_per_cm": 96, "bare_film": {"M's_neighbours_Å": "O 1.62, N 1.72, N 1.74, N 1.74", "X's_neighbours_Å": "H 1.02, Si 1.72, Si 1.73", "angles_at_X_from_M_degrees": [116, 116], "distances_Å": {"M–X": 1.72}, "Bader_charges": {"M": 3.14, "X": -2.0}, "gap_at_Γ_eV": {"r²SCAN+rVV10": 4.34, "PBE0-D3(BJ)": 6.04}}, "before the top": {"distances_Å": {"M–X": 1.73, "M–Y": 3.8, "Y–H": 1.35, "X–H": 2.31}, "Bader_charges": {"M": 3.14, "X": -1.97, "Y": 0.01, "H": -0.01}, "Y's_neighbours_Å": "H 1.34, H 1.35", "gap_at_Γ_eV": {"r²SCAN+rVV10": 4.35, "PBE0-D3(BJ)": 6.04}}, "top": {"distances_Å": {"M–X": 1.86, "M–Y": 2.87, "Y–H": 2.09, "X–H": 1.06}, "Bader_charges": {"M": 3.08, "X": -1.81, "Y": -0.58, "H": 0.5}, "gap_at_Γ_eV": {"r²SCAN+rVV10": 3.5, "PBE0-D3(BJ)": 4.99}}, "products": {"distances_Å": {"M–X": 1.93, "M–Y": 2.31, "Y–H": 2.45, "X–H": 1.03}, "Bader_charges": {"M": 3.06, "X": -1.7, "Y": -0.66, "H": 0.46}, "Y's_neighbours_Å": "H 1.34, Si 2.31", "gap_at_Γ_eV": {"r²SCAN+rVV10": 4.0, "PBE0-D3(BJ)": 5.59}}, "atoms_about_M_at_the_top_Å": "Si(M) 0.00 0.00 0.00; O -1.36 -0.85 0.04; N -0.18 1.72 -0.08; N 0.59 -0.20 1.68; N(X) 1.38 -1.01 -0.72; H(H) 1.14 -0.96 -1.75; H 2.24 -0.47 -0.55; Si 1.34 2.53 0.16; S(Y) -0.39 -0.04 -2.85; Si 0.66 1.26 2.59; Si 0.33 -1.73 2.39; Si -1.34 2.44 1.04; O 2.48 1.63 -0.60; Si 1.52 -2.71 -0.15; H -1.48 -0.83 -2.73; O 1.06 -2.78 1.37; O 0.51 -3.54 -1.02; H -0.24 -2.70 -3.16; O 3.02 -3.22 -0.37; H 1.36 -0.35 -4.51", "rates": {"25 °C": {"log10_prefactor_per_s": 10.4, "log10_rate_once_there_per_s": -1.1, "log10_rate_at_1_bar_per_s": -1.2, "its_range_over_the_methods": [-5.4, -0.6], "free_energy_of_reaction_eV": 0.6}, "400 °C": {"log10_prefactor_per_s": 10.8, "log10_rate_once_there_per_s": 5.7, "log10_rate_at_1_bar_per_s": 2.7, "its_range_over_the_methods": [0.2, 3.3], "free_energy_of_reaction_eV": 1.21}, "900 °C": {"log10_prefactor_per_s": 10.9, "log10_rate_once_there_per_s": 8.0, "log10_rate_at_1_bar_per_s": 3.7, "its_range_over_the_methods": [2.3, 4.0], "free_energy_of_reaction_eV": 1.99}}}}], "run_times": ["r²SCAN+rVV10 relaxation of the film alone, in VASP, 3 runs (122 atoms): 182 to 243 s each on 16 vCPUs (AMD EPYC, Intel Xeon).", "a search for the reaction's paths with the learned potential PET-MAD and D3(BJ), 3 runs (125 atoms): 3,563 to 4,698 s each on 8 vCPUs (Intel Xeon).", "r²SCAN+rVV10 search for the saddle and its two sides, in VASP, with the learned potential PET-MAD choosing the steps, 6 runs (125 atoms): 1,333 to 2,498 s each on 16 vCPUs (AMD EPYC, Intel Xeon).", "r²SCAN+rVV10 relaxation of the products, in VASP, with the learned potential PET-MAD choosing the steps, 6 runs (125 atoms): 172 to 510 s each on 16 vCPUs (AMD EPYC, Intel Xeon).", "single points in r²SCAN+rVV10, then rev-vdW-DF2, then r²SCAN, then PBE0-D3(BJ), in VASP, 21 runs (3 to 125 atoms): 213 to 1,985 s each on 16 vCPUs (AMD EPYC, Intel Xeon).", "r²SCAN+rVV10 vibrations of the reacting atoms, by finite differences, in VASP, 24 runs (122 to 125 atoms): 544 to 2,855 s each on 16 vCPUs (AMD EPYC, Intel Xeon).", "r²SCAN+rVV10 single points with no spin, opposed spins and as a triplet, in VASP, 12 runs (125 atoms): 499 to 1,980 s each on 16 vCPUs (AMD EPYC, Intel Xeon).", "r²SCAN+rVV10 relaxation of the film once the gas is taken out, in VASP, with the learned potential PET-MAD choosing the steps, 6 runs (122 atoms): 240 to 356 s each on 16 vCPUs (AMD EPYC, Intel Xeon).", "r²SCAN+rVV10 relaxation and vibrations of the free gas, in VASP (3 atoms): 383 s on 16 vCPUs (AMD EPYC)."]}